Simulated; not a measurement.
{"formula": "EuSiN2", "space_group": "I-42d", "property": "relaxed structure and formation energy", "method": {"name": "r²SCAN", "program": "dft", "known_error": "On compounds other than oxides and halides in our tests, it missed measured formation enthalpies by 0.06 eV per atom and volumes by 1.6% on average. Its competing phases and elements may have used any of our builds. Put on one zero, their energies agreed within 0.13 meV per atom in nine of ten, but about one magnetic run in fifty ended in another state."}, "notes": ["A learned potential took the relaxation's first steps, and DFT finished it. No distortion of lower symmetry was looked for, except any that an order of spins or orbitals brings, so the crystal may be unstable against one.", "The hull is built from a list of measured and predicted phases of these elements, in the same method. Most of those were relaxed by a learned potential and then loosely by DFT, which in a few left the potential's cell as it was.", "r²SCAN can make the volume of a compound of divalent Eu 5% too small.", "r²SCAN can choose the wrong magnetic order, or give one to a crystal that really has none."], "structure": {"cell": {"a": 5.39, "c": 7.096}, "sites": [["Eu", "4a", 0, 0, 0], ["Si", "4b", 0, 0, 0.5], ["N", "8d", 0.3735, 0.25, 0.125]], "relaxed_in": "r²SCAN", "before_relaxation": {"source": "a calculated one from the Open Quantum Materials Database", "space_group": "I-42d", "cell": {"a": 5.342, "c": 6.917}, "sites": [["Eu", "4a", 0, 0, 0], ["Si", "4b", 0, 0, 0.5], ["N", "8d", 0.3632, 0.25, 0.125]]}}, "values": {"formation_energy_eV_per_atom": -1.344, "energy_above_hull_meV_per_atom": 41, "cohesive_energy_eV_per_atom": 5.45, "band_gap_eV": 0.81, "gap_is_direct": false, "least_direct_gap_eV": 0.91, "density_g_per_cm3": 6.7, "volume_Å3_per_atom": 12.88, "magnetic_order": "ferromagnetic", "kind_of_order_is_decided_in_this_method": true, "net_moment_μB_per_formula_unit": 7.0, "dimensions_of_bonding": 3, "is_polar": false, "nearest_neighbours_Å": {"Si–N": 1.75, "Eu–N": 2.58}, "neighbours": {"Eu": "8 N (4 at 2.58 and 4 at 3.06 Å), 4 Eu at 3.23 Å and 4 Si at 3.23 Å", "Si": "4 N at 1.75 Å [SiN₄ tetrahedron, angles 105 to 119°]", "N": "2 Si at 1.75 Å (134° apart) and 4 Eu (2 at 2.58 and 2 at 3.06 Å)"}, "shortest_distances_of_other_pairs_Å": {"Si–Si": 3.23}, "lowest_mixture_of_other_formulas": [{"formula": "Eu2SiN3", "space_group": "Cmce", "share_of_atoms": 0.541, "formation_energy_eV_per_atom": -1.427, "structure_is_from": "the Materials Project"}, {"formula": "Eu2Si5N8", "space_group": "Pmn2_1", "share_of_atoms": 0.43, "formation_energy_eV_per_atom": -1.382}, {"formula": "Eu3Si4", "space_group": "Immm", "share_of_atoms": 0.029, "formation_energy_eV_per_atom": -0.644, "structure_is_from": "Alexandria"}], "energy_above_that_mixture_meV_per_atom": 41}, "notes_on_the_results": {"notes": ["Through its 8 N, Eu shares faces with 4 Eu, edges with 6 Si, and corners with 12 Eu and 4 Si. Through its 4 N, Si shares edges with 6 Eu, and corners with 4 Eu and 4 Si (Si–N–Si 134°).", "The formation energy is relative to distorted bcc Eu (antiferromagnetic in r²SCAN), diamond Si and N₂ molecules.", "Another structure of this formula, one built by analogy with a form of SrSiN₂, in space group P2_1/c, lies 34 meV per atom below the crystal. That structure has a formation energy of −1.378 eV per atom and 13.5 Å³ per atom, and is listed with 16 atoms in its primitive cell. On its own mesh of k-points, that structure's gap is 0.5 eV in r²SCAN (a full calculation may find another magnetic order, and a gap that differs by about 1 eV).", "The band gap is indirect, from the zone-boundary point k = (0, 0, 1) to a point near k = (0.35, 0.35, 0.44). Both edges of the gap belong to the majority spin. The least direct gap within one spin lies at a point near k = (0.33, 0.33, 0.43). r²SCAN puts europium's filled 4f states too high, so the real gap may be much wider than r²SCAN's. Here k is in the reciprocal axes of the conventional cell."]}, "run_times": {"relaxation_and_ground_state": ["The learned potential PET-OMat, first guess at the structure, which DFT may not use (8 atoms): 8 s on 4 vCPUs (AMD EPYC).", "r²SCAN single point, 10 runs (spin-polarised): from 10 s (8 atoms, 5×5×5 k-mesh, light settings) to 32 s (8 atoms, 8×8×8 k-mesh) on 4 vCPUs (Intel Xeon), summing to 3.1 min.", "r²SCAN single point, 3 runs (spin-polarised): from 10 s to 23 s (both of those: 32 atoms, 32 k-points, light settings) on 16 vCPUs (Intel Xeon), summing to 51 s.", "r²SCAN relaxation (8 atoms, 192 k-points, spin-polarised, 5 steps): 27 s on 4 vCPUs (Intel Xeon).", "r²SCAN relaxation (16 atoms, 256 k-points, spin-polarised, 5 steps): 50 s on 16 vCPUs (Intel Xeon).", "r²SCAN single point with band energies (8 atoms, 8×8×8 k-mesh, bands at 107 k-points, spin-polarised): 12 s on 16 vCPUs (Intel Xeon).", "r²SCAN single point with band energies, 2 runs (8 atoms, 8×8×8 k-mesh, spin-polarised): 31 s (bands at 14 k-points) and 33 s (bands at 20 k-points) on 4 vCPUs (Intel Xeon).", "Together these used 49 vCPU-minutes."]}}